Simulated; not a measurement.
{"formula": "Li2AlCrO4", "space_group": "P2/m", "property": "magnetic ground state among collinear orders", "method": {"name": "r²SCAN+U (U = 1 eV on Cr)", "program": "dft", "known_error": "On oxides and halides with a U in our tests, it told rightly whether a magnet has a net moment or is an antiferromagnet in 158 of 184, missed measured ordered moments by 0.3 μB on average, and gave an order to 10 of 11 that really have none. Its competing phases and elements may have used any of our builds. Put on one zero, their energies agreed within 0.13 meV per atom in nine of ten, but about one magnetic run in fifty ended in another state."}, "notes": ["The moments are spins alone, and a site's is that within a sphere whose radius is about 0.4 of its atom's shortest bond.", "In our tests on oxides, the gap in r²SCAN with a U missed measured ones by 0.5 eV on average, and was about as often too wide as too narrow."], "caution": "Some of these results are doubtful; see the notes after them.", "values": {"magnetic_order": "antiferromagnetic", "kind_of_order_is_decided_in_this_method": true, "net_moment_μB_per_formula_unit": 0.0, "site_moments_μB": {"Cr": [2.41, -2.41]}, "list_of_orders": [{"order": "the ground state's order (spins opposed in all of the Cr–Cr pairs at 2.86 Å, none at 4.96 Å, none at 5.02 Å and 2/3 at 5.78 Å)", "energy_meV_per_magnetic_atom": -33}, {"order": "spins opposed in all of the Cr–Cr pairs at 2.86 Å, none at 4.96 Å, all at 5.02 Å and 1/3 at 5.78 Å", "energy_meV_per_magnetic_atom": -33}, {"order": "spins opposed in all of the Cr–Cr pairs at 2.86 Å, half at 4.96 Å, none at 5.02 Å and 5/6 at 5.78 Å", "energy_meV_per_magnetic_atom": -33}, {"order": "spins opposed in all of the Cr–Cr pairs at 2.86 Å, half at 4.96 Å, half at 5.02 Å and 2/3 at 5.78 Å", "energy_meV_per_magnetic_atom": -33}, {"order": "parallel spins", "energy_meV_per_magnetic_atom": 0}]}, "structure": {"cell": {"a": 4.971, "b": 2.838, "c": 5.034, "beta": 109.23}, "sites": [["Li", "1a", 0, 0, 0], ["Li", "1e", 0.5, 0.5, 0], ["Al", "1f", 0, 0.5, 0.5], ["Cr", "1g", 0.5, 0, 0.5], ["O", "2m", 0.2311, 0, 0.718], ["O", "2n", 0.2462, 0.5, 0.277]], "relaxed_in": "r²SCAN+U (U = 1 eV on Cr)", "starting_structure": "a calculated one from the Alexandria database"}, "ground_state": {"method": "r²SCAN+U", "program": "dft", "energy_above_hull_meV_per_atom": 7}, "notes_on_the_results": {"notes": ["By their coarse meshes of k-points, the list's energies can be several meV off.", "Spins are opposed in all of the Cr–Cr pairs at 2.84 Å. The spins form alternating (010) layers, 2.8 Å apart.", "This is the lowest state found from 13 collinear starts. The list's distances and energies, per Cr, are from rougher runs with fewer k-points, on the structure relaxed from parallel spins. With the two compared states relaxed and with the full k-points, this state lies 38 meV per Cr below parallel spins. The list leaves out further states, from −33 up."]}}